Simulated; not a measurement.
{"fragment": "Zn(C2H5)2", "formula": "ZnC4H10", "covered_by": "acac*, 4 in the cell, or 2.3 a nm²", "abbreviations": {"acac": "acetylacetonate, C5H7O2"}, "face": "Mo(110)", "about": "Part of a network of reactions for the thermal atomic layer deposition of Mo on itself. The slab was cut from the crystal at rev-vdW-DF2's lattice (a = 3.149 Å), and is 6.7 Å thick, with its lowest 50% of atoms held. In rev-vdW-DF2's tests of this slab with Cl, CO and an adatom, a finer k-mesh than the energies' moved an energy of adsorption by up to 0.03 eV (1.5%), a wider cell (where the site was the same) by 0.02 eV (0.8%), and more held layers by 0.02 eV (0.9%), where the percentages are of those energies' mean size. ", "method": "Plane-wave PAW DFT in our DFT code. rev-vdW-DF2 made the structures and vibrations, from starts that learned potentials proposed, and r²SCAN+rVV10, optB88-vdW and RPBE are single points on those structures. optB88-vdW is close kin to rev-vdW-DF2, so their agreement shows little. RPBE has no dispersion, so it binds large fragments too weakly, to the slab and to each other. A star marks what is adsorbed. Energies are electronic, with no zero-point energy unless they say so. PET-MAD ran with D3 dispersion. The slab is Mo100, with its lowest 50 atoms held, in a cell of 1.75 nm² by 27.5 Å, with a dipole correction. Its k-mesh is 2×2 shifted for structures and 3×3 for energies, which are extrapolated from a Gaussian smearing of 0.2 eV. Each energy had a search for lower electronic states. rev-vdW-DF2's also tested for a magnet, and the other methods have spin only where it found one. In a bond or a structure the slab's atoms are marked (s) and the layer's (l), and z is from the slab's highest atom under the layer alone. Atoms count as bonded within 1.22 times the sum of their covalent radii plus 0.1 Å, and hollows of different stacking aren't told apart. Wavenumbers are with the slab held still, so by the reduced mass the stretch of a bond to one of its atoms is too low, by up to about half where that atom is much the lighter. The layer is held still too, so the stretch of a heavy atom's bond to one of its light atoms can be several times too low. The layer's copies are spectators, and whatever the equation names is added to them. Every structure has that same count, which stay whole on the slab but are arranged anew, and its energy is taken against the layer alone, as its own search arranged it, which needn't be the lowest way. What is added can squeeze the spectators into the rest of a small cell, which can cost more than on a wide face at this coverage. Only a metal atom that is added, bare or in a complex, may bond to spectators, and not if one of its ligands is their like. Any other bond to one counts as another species, and so as another step. Whether such a layer would form, or last at a process's temperature, isn't tested here.", "the_layer_alone_in_rev-vdW-DF2": {"copies_by_their_bonds": {"C to 1 Mo (×2); C to 2 Mo; O to 2 Mo (×2)": 3, "C to 2 Mo (×3); O to 2 Mo; O to 3 Mo": 1}}, "known_errors": ["Against 9 binding energies of H, O and small molecules on Ru, Rh and Ir, derived from measurements, the mean absolute error was 0.33 eV (29% of the mean size) in rev-vdW-DF2, 0.49 (43%) in r²SCAN+rVV10, 0.33 (29%) in optB88-vdW and 0.29 (25%) in RPBE. In rev-vdW-DF2, all of them were too strong. RPBE's error is mostly that of NH₃ and two alkanes, which it binds too weakly or not at all. In rev-vdW-DF2, 7 differences between them of over 0.2 eV (0.61 on average) were 25% off, and 100% had the right sign. So rev-vdW-DF2 missed our pass mark (0.2 eV and 25%, with differences under 50% off and 85% right in sign). Trends between faces are barely tested. No measured case had a halogen, a precursor or a large ligand, or was on Mo or a compound.", "In all 26 whole reactions that were checked against tabulated enthalpies (of metal halides, carbonyls and RuO₄), all four methods put the way from the gaseous precursor to the film too far uphill, by a mean 1.6 to 1.9 eV a molecule (47% to 57% of the mean size). Their spread doesn't show this error, and how it's shared among the steps is unknown.", "That check is of clean faces. Among spectators only two values were checked, water's binding among O on Ru and CO's barrier to burning among O on Rh (with 0.44 of a layer, against the measured 0.5), and the mean absolute error was 0.18 eV (20% of the mean size) in rev-vdW-DF2, 0.33 (37%) in r²SCAN+rVV10, 0.18 (21%) in optB88-vdW and 0.27 (30%) in RPBE. These are too few for a pass.", "A lower arrangement may exist. A fragment that is no step's reactant has seldom had such a start.", "Of 161 random states and tops on covered faces, a search twice as long from another seed found one lower by over 0.1 eV for 29 (18%), by 1.12 eV at most, and only a higher one for 25. It found one for 1 of the 2 that had none.", "In 14 random cases with no spin in the narrower cells, VASP's r²SCAN+rVV10 gave the saddles' heights over their two ends within 0.008 eV of this program's on average (1.0% of their mean size), and 0.04 eV at worst."], "search": "The learned potential PET-MAD relaxed 56 starts, and then 32 changes to the lowest. The starts brought the free molecule down onto the layer or into a hole in it, or took its poses from the clean face, so a lower form may lie behind a barrier. Some were set aside, as it broke up (10 starts). Another learned potential relaxed the lowest again. DFT relaxed 5 of the proposed structures.", "reaction": "Zn(C2H5)2(g) → Zn(C2H5)2*", "its_energy_eV": {"covered": {"rev-vdW-DF2": -1.17, "r²SCAN+rVV10": -1.65, "optB88-vdW": -1.21, "RPBE": 0.77, "range": "2.42 eV, 202% of their mean size (0.48 eV without RPBE)", "signs": "differ, but only by RPBE's"}, "clean": {"rev-vdW-DF2": -1.69, "r²SCAN+rVV10": -2.01, "optB88-vdW": -1.71, "RPBE": -0.44}}, "rise_from_the_clean_face_eV": {"rev-vdW-DF2": 0.52, "r²SCAN+rVV10": 0.37, "optB88-vdW": 0.5, "RPBE": 1.22, "range": "0.85 eV, 130% of their mean size (0.15 eV without RPBE)", "signs": "agree"}, "entrance": "PET-MAD pressed the molecule through the layer onto the slab and lifted it off in several ways, and DFT relaxed only the highest point of the lowest one or two, with the height of its centre held and springs that keep its bonds from stretching far, which can raise it. A point whose layer then moved by over 0.8 Å is passed over, so the easiest way in may be lower. It lay 5.7 Å from the slab, and at -0.17 eV against the free molecule in rev-vdW-DF2. So no clear barrier over the gas was seen, but the potential may hide one further in. The layer moved by up to 0.5 Å in that relaxation, so a point further in may lie higher.", "in_rev-vdW-DF2": {"bonded": "Zn to 4 Mo; C to 1 Mo; H to 1 Mo", "bonded_on_the_clean_face": "Zn to 4 Mo; C to 1 Mo; H to 1 Mo", "bonds_to_the_slab_Å": {"Zn1–Mo(s)": [2.75, 2.79, 2.83, 3.16], "C9–Mo(s)": [2.31], "H10–Mo(s)": [2.04]}, "own_bonds_Å": {"Zn1–C2": 2.01, "C2–C5": 1.53, "Zn1–C9": 2.21, "C9–H10": 1.16, "C9–C12": 1.52}, "bader_charge_e": -0.37, "bader_charges_e": {"Zn1": 0.4, "C2": -0.26, "C5": 0.04, "C9": -0.37, "C12": 0.03}, "work_function_eV": {"the_layer_alone": 3.74, "with_it": 3.71}, "wavenumbers_cm-1": "67 76 92 100 123 128 152 160 198 233 252 257 272 375 465 547 618 878 896 927 947 982 990 1123 1138 1185 1211 1326 1345 1360 1407 1417 1424 1444 1454 2300 2895 2907 2934 2959 2960 2971 2976 2991 3003", "to_the_nearest_spectators_Å": ["H11–H(l) 2.04", "H15–H(l) 2.13", "Zn1–H(l) 2.48"], "structure_Å": "Zn1 0.00 0.00 2.12; C2 0.34 -0.59 4.01; H3 1.31 -1.13 4.03; H4 -0.44 -1.34 4.21; C5 0.29 0.49 5.09; H6 0.50 0.09 6.09; H7 -0.70 0.97 5.14; H8 1.02 1.30 4.92; C9 -1.77 1.30 2.38; H10 -2.33 2.09 1.74; H11 -1.15 1.94 3.02; C12 -2.81 0.56 3.22; H13 -3.59 0.12 2.58; H14 -2.36 -0.27 3.79; H15 -3.30 1.23 3.95; Mo(s) -1.55 1.20 0.09; Mo(s) -0.69 -1.46 -0.10; Mo(s) 1.07 1.22 -0.15; Mo(s) 2.00 -1.27 0.03; H(l) 0.29 3.39 3.07; H(l) -3.99 3.11 3.22; H(l) 2.08 1.03 3.01"}, "notes": ["Some of the clean face's values are from a cell of another width."], "doubts": ["Some of these results are doubtful; see the notes after them."], "notes_on_the_results": {"doubts": ["On PET-MAD 10 of 56 starts of Zn(C2H5)2* broke up, so it may split where it reaches the slab, as most of those starts put it in a ready hole in the layer. Its state is only the lowest that stayed whole.", "In rev-vdW-DF2 1 of 5 starts of Zn(C2H5)2* on the clean face didn't stay as they were. The lowest of those became Zn(C2H5)* + C2H5*, 0.85 eV below the given state, which may be short-lived.", "On PET-MAD 19 of 112 starts of Zn(C2H5)2* on the clean face broke up, so it may split as it lands. Its state is only the lowest that stayed whole."]}, "run_times": ["a search for a fragment's layers with the learned potential PET-MAD (212 atoms): 4,289 s on 16 vCPUs (AMD EPYC).", "anneals by molecular dynamics, and relaxations with a learned potential, and not DFT (156 atoms): 136 s on one shared H100.", "relaxations with a learned potential, and not DFT, 2 runs (156 to 171 atoms): 3 s each on one shared H100.", "rev-vdW-DF2 relaxation of a slab in our DFT code, 9 runs (156 to 171 atoms): 432 to 2,706 s each on 16 vCPUs (AMD EPYC, Intel Xeon).", "a run of our DFT code that needed more memory, 4 runs (156 to 171 atoms): 165 to 304 s each on 16 vCPUs (AMD EPYC).", "rev-vdW-DF2 single point on a slab in our DFT code, with a search for lower electronic states, 4 runs (156 to 171 atoms): 335 to 485 s each on 32 vCPUs (AMD EPYC).", "a search for a fragment's poses with the learned potential PET-MAD (115 atoms): 2,025 s on 16 vCPUs (Intel Xeon).", "a search for a fragment's poses among spectators with the learned potential PET-MAD (171 atoms): 2,232 s on 16 vCPUs (Intel Xeon).", "r²SCAN+rVV10 single point on a slab in our DFT code, with a search for lower electronic states, 4 runs (156 to 171 atoms): 510 to 2,027 s each on 16 vCPUs (AMD EPYC, Intel Xeon).", "optB88-vdW single point on a slab in our DFT code, with a search for lower electronic states, 4 runs (156 to 171 atoms): 144 to 428 s each on 16 vCPUs (AMD EPYC, Intel Xeon).", "RPBE single point on a slab in our DFT code, with a search for lower electronic states, 4 runs (156 to 171 atoms): 172 to 579 s each on 16 vCPUs (AMD EPYC, Intel Xeon).", "rev-vdW-DF2 single point on a slab in our DFT code, with a search for lower electronic states, 2 runs (156 atoms): 88 to 186 s each on 16 vCPUs (AMD EPYC, Intel Xeon).", "rev-vdW-DF2 force constants of an adsorbate by finite differences in our DFT code, 3 runs (171 atoms): 1,339 to 4,504 s each on 16 vCPUs (AMD EPYC, Intel Xeon).", "rev-vdW-DF2 relaxation with a molecule's height held in our DFT code, with the learned potential PET-MAD choosing the steps, 2 runs (171 atoms): 708 to 832 s each on 16 vCPUs (Intel Xeon)."]}